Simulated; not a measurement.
{"formula": "Cs2HgWCl6", "space_group": "R-3m", "property": "relaxed structure and formation energy", "method": {"name": "r²SCAN+U+rVV10 (U = 3 eV on W)", "program": "dft", "known_error": "On oxides and halides with a U in our tests, it missed measured formation enthalpies by 0.03 eV per atom and volumes by 2% on average. Its competing phases and elements may have used any of our builds. Put on one zero, their energies agreed within 0.13 meV per atom in nine of ten, but about one magnetic run in fifty ended in another state."}, "notes": ["A learned potential took the relaxation's first steps, and DFT finished it. No distortion of lower symmetry was looked for, except any that an order of spins or orbitals brings, so the crystal may be unstable against one.", "The values with spin–orbit coupling rest on a further run, with no atom moved and the spins started along c. All the others leave it out.", "The hull is built from a list of measured and predicted phases of these elements, in the same method. Most of those were relaxed by a learned potential and then loosely by DFT, which in a few left the potential's cell as it was.", "The energies of the metals with a U, and of O₂, F₂ and Cl₂, each have a shift that is fitted to measured formation enthalpies.", "The formation energy is relative to bcc Cs, solid Hg, W's fitted energy and Cl₂'s fitted energy.", "Our list of phases has no other structure of this formula, so none was compared.", "Its gap is called direct or indirect in the zone of the magnetic cell, which is twice as large as the crystal's primitive cell and folds its bands.", "The formation energy isn't corrected for spin–orbit coupling.", "The magnetic orders were compared without spin–orbit coupling, which is strong on W, and can change which is lowest.", "r²SCAN+U+rVV10 can choose the wrong magnetic order, or give one to a crystal that really has none.", "With a U, an order of the d orbitals can distort a crystal far more than it really does."], "caution": "Some of these results are doubtful; see the notes after them.", "structure": {"cell": {"a": 7.181, "c": 24.201}, "sites": [["Cs", "6c", 0, 0, 0.2292], ["Hg", "3a", 0, 0, 0], ["W", "3b", 0, 0, 0.5], ["Cl", "18h", 0.1577, 0.8423, 0.5572]], "relaxed_in": "r²SCAN+U+rVV10 (U = 3 eV on W)", "before_relaxation": {"source": "a calculated one from the Alexandria database", "space_group": "Fm-3m", "cell": {"a": 11.42}, "sites": [["Cs", "8c", 0.25, 0.25, 0.25], ["Hg", "4a", 0, 0, 0], ["W", "4b", 0.5, 0.5, 0.5], ["Cl", "24e", 0.2901, 0, 0]]}}, "values": {"formation_energy_eV_per_atom": -1.453, "energy_above_hull_meV_per_atom": 110, "band_gap_eV": 1.59, "gap_is_direct": true, "least_direct_gap_eV": 1.59, "density_g_per_cm3": 3.98, "volume_Å3_per_atom": 36.03, "magnetic_order": "antiferromagnetic", "kind_of_order_is_decided_in_this_method": true, "net_moment_μB_per_formula_unit": 0.0, "band_gap_with_spin_orbit_eV": 1.62, "dimensions_of_bonding": 3, "is_polar": false, "nearest_neighbours_Å": {"W–Cl": 2.4, "Hg–Cl": 3.43, "Cs–Cl": 3.59}, "neighbours": {"Cs": "9 Cl (6 at 3.59 and 3 at 3.63 Å)", "Hg": "6 Cl at 3.43 Å", "W": "6 Cl at 2.40 Å [WCl₆ octahedron]", "Cl": "1 W at 2.40 Å, 1 Hg at 3.43 Å and 3 Cs (2 at 3.59 and 1 at 3.63 Å)"}, "lowest_mixture_of_other_formulas": [{"formula": "Cs2WCl6", "space_group": "Fm-3m", "share_of_atoms": 0.9, "formation_energy_eV_per_atom": -1.737, "structure_is_from": "the Materials Project"}, {"formula": "Hg", "share_of_atoms": 0.1}], "energy_above_that_mixture_meV_per_atom": 110}, "notes_on_the_results": {"notes": ["The crystal's relaxation began in space group Fm-3m with 10 atoms in the primitive cell, and didn't keep that symmetry.", "Through its 6 Cl, Hg shares corners with 6 W. Through its 6 Cl, W shares corners with 6 Hg. That count leaves out Cs.", "The spins lie 7.2 Å or more apart and hardly couple, so they would be paramagnetic at all but the lowest temperatures.", "Occupations of the d shells' natural orbitals, out of 1 for each spin, with U = 3 eV on W: W, majority 0.98 × 2, 0.40 × 2, 0.24 and minority 0.36 × 2, 0.18, 0.15 × 2.", "The electrons with a U may settle in several states, and this is the lowest that a search found in this cell. The orbitals with a U have less symmetry than the starting structure, and the atoms were free to follow.", "The gap in r²SCAN+U+rVV10 may be too narrow, but a U on Mo or W can also open a gap in a crystal that is really a metal."]}, "run_times": {"relaxation_and_ground_state": ["The learned potential PET-MAD, first guess at the structure, which DFT may not use (10 atoms): 17 s on 4 vCPUs (AMD EPYC).", "r²SCAN+U+rVV10 single point, 3 runs (10 atoms): from 15 s (25 k-points, light settings) to 2.4 min (3×3×3 k-mesh, spin-polarised) on 4 vCPUs (Intel Xeon), summing to 3.4 min.", "r²SCAN+U+rVV10 search for the lowest filling of the orbitals, 3 runs (spin-polarised, light settings): from 39 s (20 atoms, 4 k-points) to 6.6 min (10 atoms, 2×2×2 k-mesh) on 4 vCPUs (Intel Xeon), summing to 12 min.", "r²SCAN+U+rVV10 single point, 15 runs (spin-polarised): from 10 s (10 atoms, 25 k-points, light settings) to 57 s (20 atoms, 16 k-points, light settings) on 4 vCPUs (Intel Xeon), summing to 6.3 min.", "r²SCAN+U+rVV10 single point, 4 runs (20 atoms, spin-polarised, light settings): from 10 s (18 k-points) to 21 s (32 k-points) on 16 vCPUs (Intel Xeon), summing to 57 s.", "r²SCAN+U+rVV10 relaxation (10 atoms, 3×3×3 k-mesh, spin-polarised, 13 steps): 2.7 min on 4 vCPUs (Intel Xeon).", "r²SCAN+U+rVV10 relaxation, 5 runs (spin-polarised): from 8 s (10 atoms, 25 k-points, 2 steps) to 36 s (10 atoms, 3×3×3 k-mesh, 15 steps) on 16 vCPUs (Intel Xeon), summing to 1.8 min.", "r²SCAN+U+rVV10 single point with band energies, 3 runs (20 atoms, spin-polarised): from 15 s (15 k-points, bands at 8 k-points) to 56 s (64 k-points, bands at 51 k-points) on 16 vCPUs (Intel Xeon), summing to 1.7 min.", "r²SCAN+U+rVV10+SOC single point with band energies (20 atoms, 15 k-points, bands at 8 k-points): 43 s on 16 vCPUs (Intel Xeon).", "Together these used 3.0 vCPU-hours."]}}